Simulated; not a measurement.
{"formula": "V2Pd8Zn", "space_group": "C2/m", "property": "plasma frequency and Fermi velocity", "method": {"name": "r²SCAN", "program": "The DFT code and BoltzTraP2 26.3.1", "known_error": "In our tests on 28 metals, its plasma frequencies missed the measured ones by 13% in the median and were mostly too high, most of all in the magnets Fe and FeSn, at 1.7 and 2.6 times the measured."}, "notes": ["BoltzTraP2 interpolated the bands from 4598 irreducible k-points. The sums over the Fermi surface are at 300 K, without spin–orbit coupling. The plasma frequency is Drude's, unscreened. All electrons are taken to have one mean free path λ, which isn't calculated. Correlations that make electrons heavier are left out.", "These are the figures of the magnetic order that is given, and can change much with that order.", "The remaining notes are on the crystal's structure and ground state.", "r²SCAN can give a metal moments that are too large, or that the real one lacks, and can choose the wrong order."], "values": {"plasma_frequency_eV": 2.32, "rms_fermi_velocity_1e5_m_per_s": 2.07, "resistivity_times_mean_free_path_1e-16_ohm_m2": 20.9, "lowest_plasma_frequency_eV": 2.09, "highest_plasma_frequency_eV": 2.49, "resistivity_times_mean_free_path_along_best_axis_1e-16_ohm_m2": 19.0, "resistivity_times_mean_free_path_along_worst_axis_1e-16_ohm_m2": 25.1}, "structure": {"cell": {"a": 13.846, "b": 3.926, "c": 6.105, "beta": 104.96}, "sites": [["V", "4i", 0.2749, 0, 0.3529], ["Pd", "4i", 0.0975, 0, 0.4605], ["Pd", "4i", 0.1797, 0, 0.9178], ["Pd", "4i", 0.3553, 0, 0.8001], ["Pd", "4i", 0.4556, 0, 0.2671], ["Zn", "2a", 0, 0, 0]], "relaxed_in": "r²SCAN", "starting_structure": "a calculated one from the Alexandria database"}, "ground_state": {"method": "r²SCAN", "program": "dft", "energy_above_hull_meV_per_atom": 41, "magnetic_order": "antiferromagnetic"}, "notes_on_the_results": {"notes": ["The plasma frequency is 2.49 eV at 12° from a, 2.37 along b and 2.09 at 12° from the normal to the ab plane, with a root mean square of 2.32. On their own k-mesh, these sums have 0.70 states per eV and atom at the Fermi level.", "The resistivity times λ is 19.0 × 10⁻¹⁶ Ω m² at 13° from a, 19.6 along b and 25.1 at 13° from the normal to the ab plane, with a harmonic mean of 20.9."]}, "run_times": {"this_property": ["r²SCAN single point with band energies, 37 runs (22 atoms, 320 k-points, spin-polarised): from 78 s (bands at 64 k-points) to 4.5 min (bands at 242 k-points) on 16 vCPUs, summing to 84 min.", "BoltzTraP2, band interpolation and Boltzmann transport, 4 runs (22 atoms): from 7 s (24 bands, 208 irreducible k-points) to 13 s (26 bands, 1,487 irreducible k-points) on 4 vCPUs (Intel Xeon), summing to 39 s.", "BoltzTraP2, band interpolation and Boltzmann transport (22 atoms, 26 bands, 4,598 irreducible k-points): 1.9 min on 32 vCPUs (AMD EPYC).", "Together these used 24 vCPU-hours."]}}